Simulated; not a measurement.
{"formula": "NaSCN", "space_group": "Pnma", "property": "infrared spectrum", "method": {"name": "r²SCAN, from the harmonic vibrations at Γ and the Born charges", "program": "dft", "known_error": "In our tests of r²SCAN on 200 measured infrared and Raman lines of 41 crystals, half of the frequencies were within 1.6% and nine in ten within 7%, soft ones worst, but no intensity was compared with a measurement."}, "notes": ["By symmetry, the optical modes are 8Ag + 4B1g + 8B2g + 4B3g, seen in Raman spectra alone; 7B1u + 3B2u + 7B3u, seen in infrared spectra alone; and 4Au, seen in neither.", "Only a few kinds of bond are examined in naming a mode's motion, so it may also stretch others.", "The lines are at their harmonic, transverse frequencies. Stability away from Γ wasn't calculated. Intensities are areas, averaged over directions and for a mole of the formula as it's written. A relative one has the largest as 100, and is null where symmetry forbids the line. Brackets give the direction of the field that is absorbed. Only the main shares of the kinetic energy are given.", "The remaining notes are on the crystal's structure and ground state.", "The gap in r²SCAN is typically 20 to 30% too narrow, by our tests."], "caution": "The crystal's structure or ground state is in some doubt; see the notes after the results.", "structure": {"cell": {"a": 13.343, "b": 4.019, "c": 5.614}, "sites": [["Na", "4c", 0.1047, 0.25, 0.0597], ["C", "4c", 0.3844, 0.25, 0.1244], ["N", "4c", 0.4338, 0.25, 0.2985], ["S", "4c", 0.3145, 0.25, 0.8867]], "relaxed_in": "r²SCAN", "starting_structure": "a measured one from the Crystallography Open Database"}, "values": {"infrared_active_lines": 17, "strongest_line_cm-1": 2112, "its_intensity_km_per_mol": 521, "total_intensity_km_per_mol": 1112, "highest_polar_longitudinal_frequency_cm-1": 2139, "lines": [{"frequency_cm-1": 39, "symmetry": "Au", "relative_intensity": null, "raman_active": false, "kinetic_energy": "S 44%, Na 31%", "motion": "shifts SCN groups"}, {"frequency_cm-1": 53, "symmetry": "B3g", "relative_intensity": null, "raman_active": true, "kinetic_energy": "S 69%, Na 17%", "motion": "shifts SCN groups"}, {"frequency_cm-1": 57, "symmetry": "Ag", "relative_intensity": null, "raman_active": true, "kinetic_energy": "S 33%, Na 31%, N 20%", "motion": "shifts SCN groups"}, {"frequency_cm-1": 59, "symmetry": "B1g", "relative_intensity": null, "raman_active": true, "kinetic_energy": "S 77%, Na 16%", "motion": "shifts SCN groups"}, {"frequency_cm-1": 67, "symmetry": "B3u (∥ a)", "relative_intensity": 0, "raman_active": false, "kinetic_energy": "Na 35%, S 30%, N 20%", "motion": "shifts SCN groups"}, {"frequency_cm-1": 83, "symmetry": "B2g", "relative_intensity": null, "raman_active": true, "kinetic_energy": "Na 35%, S 25%, N 23%", "motion": "shifts SCN groups"}, {"frequency_cm-1": 98, "symmetry": "Au", "relative_intensity": null, "raman_active": false, "kinetic_energy": "S 48%, N 41%", "motion": "turns SCN groups"}, {"frequency_cm-1": 104, "symmetry": "B1u (∥ c)", "relative_intensity": 0, "raman_active": false, "kinetic_energy": "Na 36%, S 25%, N 24%", "motion": "shifts SCN groups"}, {"frequency_cm-1": 107, "symmetry": "B2u (∥ b)", "relative_intensity": 0, "raman_active": false, "kinetic_energy": "S 53%, N 37%", "motion": "turns SCN groups"}, {"frequency_cm-1": 119, "symmetry": "B2g", "relative_intensity": null, "raman_active": true, "kinetic_energy": "S 71%"}, {"frequency_cm-1": 122, "symmetry": "Ag", "relative_intensity": null, "raman_active": true, "kinetic_energy": "S 51%, Na 18%, N 15%", "motion": "shifts SCN groups"}, {"frequency_cm-1": 126, "symmetry": "B1g", "relative_intensity": null, "raman_active": true, "kinetic_energy": "N 52%, Na 25%", "motion": "turns SCN groups"}, {"frequency_cm-1": 131, "symmetry": "B3g", "relative_intensity": null, "raman_active": true, "kinetic_energy": "N 50%, S 23%, Na 21%", "motion": "turns SCN groups"}, {"frequency_cm-1": 135, "symmetry": "B2g", "relative_intensity": null, "raman_active": true, "kinetic_energy": "S 38%, N 26%, Na 21%", "motion": "shifts SCN groups"}, {"frequency_cm-1": 145, "symmetry": "Ag", "relative_intensity": null, "raman_active": true, "kinetic_energy": "S 44%, N 41%", "motion": "turns SCN groups"}, {"frequency_cm-1": 146, "symmetry": "B1u (∥ c)", "relative_intensity": 0, "raman_active": false, "kinetic_energy": "S 68%, N 16%, Na 15%", "motion": "turns SCN groups"}, {"frequency_cm-1": 161, "symmetry": "B3u (∥ a)", "relative_intensity": 0, "raman_active": false, "kinetic_energy": "S 50%, Na 44%"}, {"frequency_cm-1": 165, "symmetry": "Ag", "relative_intensity": null, "raman_active": true, "kinetic_energy": "Na 67%, S 16%"}, {"frequency_cm-1": 166, "symmetry": "B2g", "relative_intensity": null, "raman_active": true, "kinetic_energy": "Na 58%, N 28%"}, {"frequency_cm-1": 168, "symmetry": "B1u (∥ c)", "relative_intensity": 23, "raman_active": false, "kinetic_energy": "Na 66%, N 15%"}, {"frequency_cm-1": 169, "symmetry": "B2u (∥ b)", "relative_intensity": 14, "raman_active": false, "kinetic_energy": "Na 63%, N 23%"}, {"frequency_cm-1": 171, "symmetry": "Au", "relative_intensity": null, "raman_active": false, "kinetic_energy": "Na 61%, N 23%"}, {"frequency_cm-1": 173, "symmetry": "B3g", "relative_intensity": null, "raman_active": true, "kinetic_energy": "Na 62%, N 24%"}, {"frequency_cm-1": 175, "symmetry": "B1g", "relative_intensity": null, "raman_active": true, "kinetic_energy": "Na 59%, N 24%"}, {"frequency_cm-1": 178, "symmetry": "B3u (∥ a)", "relative_intensity": 1, "raman_active": false, "kinetic_energy": "Na 43%, N 29%, S 24%"}, {"frequency_cm-1": 200, "symmetry": "B3u (∥ a)", "relative_intensity": 14, "raman_active": false, "kinetic_energy": "Na 49%, N 30%"}, {"frequency_cm-1": 207, "symmetry": "Ag", "relative_intensity": null, "raman_active": true, "kinetic_energy": "Na 71%, N 16%"}, {"frequency_cm-1": 221, "symmetry": "B2g", "relative_intensity": null, "raman_active": true, "kinetic_energy": "Na 74%, S 16%"}, {"frequency_cm-1": 239, "symmetry": "B1u (∥ c)", "relative_intensity": 0, "raman_active": false, "kinetic_energy": "Na 54%, N 26%"}, {"frequency_cm-1": 490, "symmetry": "Au", "relative_intensity": null, "raman_active": false, "kinetic_energy": "C 73%, N 22%", "motion": "bends SCN groups"}, {"frequency_cm-1": 492, "symmetry": "B1g", "relative_intensity": null, "raman_active": true, "kinetic_energy": "C 72%, N 23%", "motion": "bends SCN groups"}, {"frequency_cm-1": 492, "symmetry": "B2u (∥ b)", "relative_intensity": 0, "raman_active": false, "kinetic_energy": "C 72%, N 22%", "motion": "bends SCN groups"}, {"frequency_cm-1": 494, "symmetry": "B3g", "relative_intensity": null, "raman_active": true, "kinetic_energy": "C 71%, N 23%", "motion": "bends SCN groups"}, {"frequency_cm-1": 498, "symmetry": "B1u (∥ c)", "relative_intensity": 1, "raman_active": false, "kinetic_energy": "C 70%, N 24%", "motion": "bends SCN groups"}, {"frequency_cm-1": 498, "symmetry": "Ag", "relative_intensity": null, "raman_active": true, "kinetic_energy": "C 71%, N 23%", "motion": "bends SCN groups"}, {"frequency_cm-1": 499, "symmetry": "B3u (∥ a)", "relative_intensity": 3, "raman_active": false, "kinetic_energy": "C 70%, N 24%", "motion": "bends SCN groups"}, {"frequency_cm-1": 502, "symmetry": "B2g", "relative_intensity": null, "raman_active": true, "kinetic_energy": "C 71%, N 23%", "motion": "bends SCN groups"}, {"frequency_cm-1": 802, "symmetry": "B1u (∥ c)", "relative_intensity": 0, "raman_active": false, "kinetic_energy": "S 42%, N 39%, C 19%", "motion": "stretches C–S"}, {"frequency_cm-1": 802, "symmetry": "Ag", "relative_intensity": null, "raman_active": true, "kinetic_energy": "S 42%, N 38%, C 20%", "motion": "stretches C–S"}, {"frequency_cm-1": 805, "symmetry": "B3u (∥ a)", "relative_intensity": 0, "raman_active": false, "kinetic_energy": "S 42%, N 39%, C 19%", "motion": "stretches C–S"}, {"frequency_cm-1": 805, "symmetry": "B2g", "relative_intensity": null, "raman_active": true, "kinetic_energy": "S 42%, N 39%, C 19%", "motion": "stretches C–S"}, {"frequency_cm-1": 2101, "symmetry": "Ag", "relative_intensity": null, "raman_active": true, "kinetic_energy": "C 61%, N 39%", "motion": "stretches C–N"}, {"frequency_cm-1": 2107, "symmetry": "B3u (∥ a)", "relative_intensity": 55, "raman_active": false, "kinetic_energy": "C 61%, N 38%", "motion": "stretches C–N"}, {"frequency_cm-1": 2112, "symmetry": "B2g", "relative_intensity": null, "raman_active": true, "kinetic_energy": "C 61%, N 39%", "motion": "stretches C–N"}, {"frequency_cm-1": 2112, "symmetry": "B1u (∥ c)", "relative_intensity": 100, "raman_active": false, "kinetic_energy": "C 61%, N 39%", "motion": "stretches C–N"}]}, "ground_state": {"method": "r²SCAN", "program": "dft", "energy_above_hull_meV_per_atom": 60, "magnetic_order": "none"}, "notes_on_the_results": {"notes": ["The Born charges, as means over directions and each element's atoms, are 1.18 for Na, 0.74 for C, −1.20 for N and −0.73 for S. A line's dipole needn't follow from the mean Born charges, since their principal values run from −0.13 to 2.36 for C, from −2.20 to −0.59 for N and from −1.34 to −0.35 for S.", "The remaining notes are on the crystal's structure and ground state.", "Learned potentials relaxed some other structures of this formula and put them higher, and DFT didn't calculate them, so one may still be lower."]}, "run_times": {"this_property": ["r²SCAN DFPT Γ-point phonons, permittivity and Born charges with their ground state (16 atoms, 32 k-points, further k-points of its own for the field's response): 41 s on 4 vCPUs (Intel Xeon 6975P-C)."]}}